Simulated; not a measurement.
{"formula": "Hf2SbAs", "space_group": "P6_3/mmc", "property": "plasma frequency and Fermi velocity", "method": {"name": "r²SCAN", "program": "The DFT code and BoltzTraP2 26.3.1", "known_error": "In our tests on 28 metals, its plasma frequencies missed the measured ones by 13% in the median and were mostly too high, most of all in the magnets Fe and FeSn, at 1.7 and 2.6 times the measured."}, "notes": ["BoltzTraP2 interpolated the bands from 1664 irreducible k-points. The sums over the Fermi surface are at 300 K, without spin–orbit coupling. The plasma frequency is Drude's, unscreened. All electrons are taken to have one mean free path λ, which isn't calculated. Correlations that make electrons heavier are left out."], "values": {"plasma_frequency_eV": 2.56, "rms_fermi_velocity_1e5_m_per_s": 4.76, "resistivity_times_mean_free_path_1e-16_ohm_m2": 39.2, "lowest_plasma_frequency_eV": 2.22, "highest_plasma_frequency_eV": 2.71, "resistivity_times_mean_free_path_along_best_axis_1e-16_ohm_m2": 35.2, "resistivity_times_mean_free_path_along_worst_axis_1e-16_ohm_m2": 50.4}, "structure": {"cell": {"a": 3.903, "c": 13.131}, "sites": [["Hf", "4f", "1/3", "2/3", 0.6075], ["Sb", "2c", "1/3", "2/3", 0.25], ["As", "2a", 0, 0, 0]], "relaxed_in": "r²SCAN", "starting_structure": "a calculated one from the Alexandria database"}, "ground_state": {"method": "r²SCAN", "program": "dft", "energy_above_hull_meV_per_atom": 0, "magnetic_order": "none"}, "notes_on_the_results": {"notes": ["The plasma frequency is 2.71 eV in the ab plane and 2.22 along c, with a root mean square of 2.56. On their own k-mesh, these sums have 0.24 states per eV and atom at the Fermi level.", "The resistivity times λ is 35.2 × 10⁻¹⁶ Ω m² in the ab plane and 50.4 along c, with a harmonic mean of 39.2."]}, "run_times": {"this_property": ["r²SCAN single point with band energies, 2 runs (8 atoms, 300 k-points): 14 s (bands at 57 k-points) and 17 s (bands at 99 k-points) on 4 vCPUs (AMD EPYC).", "r²SCAN single point with band energies, 7 runs (8 atoms, 300 k-points): from 14 s (bands at 244 k-points) to 33 s (bands at 1,664 k-points) on 16 vCPUs (AMD EPYC), summing to 2.5 min.", "BoltzTraP2, band interpolation and Boltzmann transport, 5 runs (8 atoms): from 5 s (7 bands, 99 irreducible k-points) to 26 s (8 bands, 1,664 irreducible k-points) on 4 vCPUs (AMD EPYC), summing to 48 s.", "Together these used 46 vCPU-minutes."]}}